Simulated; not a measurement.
{"material": "amorphous Si₈₈Al₁₂ oxynitride with 69% N", "family": "silicate glasses and oxynitrides", "design": {"base": "Si", "second": "Al", "second_percent": 12, "third": null, "third_percent": 0, "fourth": null, "fourth_percent": 0, "nitrogen": 69}, "nominal_atomic_percent": {"Al": 4.91, "N": 40.75, "O": 18.31, "Si": 36.03}, "method": "The learned potential PET-MAD-S 1.6 cooled 6 melts of about 99 atoms (starting temperature 3600 to 4300 K) at 79 to 94 K/ps, with its pressure corrected to DFT's, to 45% of their starting temperature, and then to 300 K in a few ps. r²SCAN+rVV10 then relaxed each glass's atoms and volume at 0 K. Springs kept the hot anions from pairing. So fast a quench leaves more disorder than a real glass has, and the composition may really crystallise or unmix. VASP then calculated the cells in r²SCAN+rVV10 at one k-point, without spin. A cell counts as relaxed if no force is over 0.15 eV/Å. A learned potential proposes how the ions follow a strain or a field, and directions in which it slides are pinned. That can leave one cell's modulus a fifth too high. The moduli are Voigt's averages, an upper bound. Neighbours are counted within 1.32 times the cation's usual distance to its three nearest anions, and their means are over the cations. The mean bond length averages each kind of bond's median. The formation energy is from the elements' crystals and molecules, whose runs had their own cutoff and k-meshes, with no correction. The electrons' responses are plain r²SCAN's. The spectrum is of independent electrons on a finer mesh, with the empty bands raised by HSE06's shift. Tauc's line is fitted where α is 30,000 to 200,000 per cm, and no gap is given where it ends well below the cells' lowest transitions. The index is at 633 nm, from ε∞ in a finite field, with that spectrum's dispersion.", "check_against_measurements": {"summary": "Against measurements on dense films and bulk glasses of oxides and oxynitrides, this method's mean error, and its root-mean-square error in a change, were: density 1% low and 5% (45 cases); Young's modulus 18% low and 21% (29 cases); index 1% high and 3% (34 cases); dielectric constant κ 3% low and 37% (76 cases); Tauc gap 13% low and 23% (31 cases, and 1 with no value). Over amorphous materials of all sorts, they were 1% high and 2% for 50 bond lengths, and 1% high and 13% for 53 coordination numbers. No formation energy or thermal conductivity was compared.", "properties": {"density": {"bar": "met", "least_change_taken_as_resolved": "12%"}, "Young's modulus": {"bar": "missed, with an error in a change of 21% (23% among films), against a bar of 11% and 64% for predicting no change", "least_change_taken_as_resolved": "26%"}, "refractive index": {"bar": "missed, with an error in a change of 4.1% among films, against a bar of 3.5% and 19% for predicting no change", "least_change_taken_as_resolved": "7%"}, "dielectric constant κ": {"bar": "missed, with an error in a change of 37% (45% among films), against a bar of 15% and 90% for predicting no change", "least_change_taken_as_resolved": "45%"}, "Tauc gap": {"bar": "missed, with an error in a change of 23%, against a bar of 9% and 39% for predicting no change", "least_change_taken_as_resolved": "26%"}, "mean bond length": {"bar": "missed, with an error in a change of 2.7% among films, against a bar of 2% and 22% for predicting no change", "least_change_taken_as_resolved": "4%"}, "mean coordination number": {"bar": "missed, with an error in a change of 13% (15% among films), against a bar of 10% and 69% for predicting no change", "least_change_taken_as_resolved": "17%"}}}, "density_g_per_cm3": {"mean": 2.957, "standard_error": 0.017, "cells": 6}, "youngs_modulus_gpa": {"mean": 211.362, "standard_error": 3.673, "cells": 6}, "refractive_index": {"mean": 1.898, "standard_error": 0.008, "cells": 4}, "static_dielectric_constant": {"mean": 7.902, "standard_error": 0.226, "cells": 4}, "tauc_gap_ev": {"mean": 5.111, "standard_error": 0.013, "cells": 4}, "mean_coordination": {"mean": 4.053, "standard_error": 0.022, "cells": 6}, "mean_bond_length_angstrom": {"mean": 1.73, "standard_error": 0.002, "cells": 6}, "formation_energy_ev_per_atom": {"mean": -1.613, "standard_error": 0.008, "cells": 6}, "reuss_lower_bound_on_youngs_modulus_gpa": 201.953, "neighbours": {"Al": {"N": {"number": 2.828, "median_distance_angstrom": 1.876}, "O": {"number": 1.448, "median_distance_angstrom": 1.812}}, "N": {"Al": {"number": 0.337, "median_distance_angstrom": 1.876}, "Si": {"number": 2.712, "median_distance_angstrom": 1.735}}, "O": {"Al": {"number": 0.385, "median_distance_angstrom": 1.812}, "Si": {"number": 1.89, "median_distance_angstrom": 1.64}}, "Si": {"N": {"number": 3.065, "median_distance_angstrom": 1.735}, "O": {"number": 0.958, "median_distance_angstrom": 1.64}}}, "spectrum": {"note": "Near and below the gap it includes the defect states that so fast a quench leaves.", "photon_energy_ev": [4.1, 4.6, 5.1, 5.6, 6.1, 6.6, 7.1, 7.6, 8.1], "epsilon_2": [0.008, 0.025, 0.055, 0.152, 0.368, 0.76, 1.214, 1.845, 2.407]}, "notes_on_the_results": {"remarks": ["HSE06's highest filled and lowest empty levels at Γ, which may be a defect's, lie 4.58, 4.72, 3.42, 4.26 eV apart in the cells. It puts the six levels on each side of the gap 0.93 eV further apart, on average, than r²SCAN does.", "Tauc's line is fitted to the cells' mean r²SCAN spectrum of independent electrons, raised by that much, where α is 30,000 to 200,000 cm⁻¹. α first reaches 10,000 cm⁻¹ at 5.25 eV and 100,000 cm⁻¹ at 6.55 eV.", "The cells' own indices are 1.902, 1.915, 1.875, 1.899, and those cells' mean density is 2.966 g/cm³."]}, "run_times": ["melt and quench on the learned potential PET-MAD-S 1.6 (with VASP's single points, to correct its pressure), 6 runs (98 to 100 atoms): 7,780 to 8,192 s each on 4 vCPUs (AMD EPYC).", "r²SCAN+rVV10 relaxation in VASP, 6 runs (98 to 100 atoms): 182 to 319 s each on 16 vCPUs (AMD EPYC, Intel Xeon).", "r²SCAN response to a field in VASP, 4 runs (98 to 100 atoms): 637 to 1,089 s each on 16 vCPUs (AMD EPYC).", "r²SCAN+rVV10 force constants in VASP, 4 runs (98 to 100 atoms): 307 to 546 s each on 16 vCPUs (AMD EPYC, Intel Xeon).", "r²SCAN+rVV10 elastic constants in VASP, 6 runs (98 to 100 atoms): 488 to 797 s each on 16 vCPUs (AMD EPYC, Intel Xeon).", "HSE06 levels in VASP, 4 runs (98 to 100 atoms): 73 to 151 s each on 16 vCPUs (AMD EPYC, Intel Xeon).", "r²SCAN optical spectrum in VASP, 4 runs (98 to 100 atoms): 421 to 556 s each on 16 vCPUs (AMD EPYC)."]}